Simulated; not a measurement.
{"material": "amorphous SiO₂/largely crystalline HfO₂ with an oxide layer of 75% Ti and 25% Nb", "family": "dipole layers between amorphous silica and largely crystalline hafnia", "design": {"dopant": "Ti", "codopant": "Nb", "share": 25}, "added_cations_1e14_per_cm2": {"Nb": 1.81, "Ti": 5.44}, "method": "Learned potentials made this structure. NEP89 quenched the two films, and PET-MAD relaxed them, and then, with every mass set to 25 u, melted the middle of the stack at 5000 K, held it at 3200 K for 4.5 ps, cooled it to 1400 K in 9 ps and then to 100 K, and relaxed it. r²SCAN at 500 eV (PAW, Γ point, dipole correction) then relaxed it for up to 12 steps, towards 0.12 eV/Å. Atoms tagged 0 stayed where the potentials put them, and those tagged 2 moved as one body. The undoped stacks' and crystalline oxides' values were calculated beforehand in the DFT code, with the same PAW files. A threshold shift is the vacuum step of a blank, which is the same stack with a layer of HfO₂, less this stack's.", "check_against_measurements": "This method missed its check: for six elements, differences between mean shifts were 0.32 V off, where 0.25 was allowed and predicting no change gives 0.44. That supports a large change's direction, and not its size. The other quantities are unchecked. No measured shift was compared for Nb. Measured with Ti alone, in other stacks: about +0.25 V for 1 nm of its oxide (Maeng et al., Applied Physics Letters 96, 082905, 2010).", "limits": "There is no silicon channel, gate metal or fixed charge, and the layer was put at the interface by hand. The potentials have no explicit long-range electrostatics. PET-MAD's energies favour large dipoles more than r²SCAN's do, so it probably exaggerates differences between layers. The slab's free faces can set its gap. The melt's height is fixed by an assumed volume for each oxide, which the added thickness mostly repeats.", "note": "This is one small glass. Its step scatters from glass to glass by 0.6 to 1.2 V, depending on the layer, so only the mean of many is a prediction. A state's shares are as the DFT code divides it among the atoms, and another division would give other shares.", "zero_of_the_shifts": "The blank only adds HfO₂ to HfO₂, which should shift nothing, yet its vacuum step lies 0.26 ± 0.05 V from that of the stack with no layer, for an unknown cause. So the zero of these shifts is unsure by about that much, and those from the blank were mostly more negative than the measured ones. This layer's mean shift is negative from the blank and positive from the stack with no layer, so the calculation doesn't show which way it moves a threshold.", "threshold_shift_of_all_cells_V": {"mean": -0.107, "standard_error": 0.066, "cells": 125, "mean_from_the_stack_with_no_layer": 0.155}, "r2SCAN": {"vacuum_step_hafnia_less_silica_eV": -2.4, "slab_gap_eV": 3.046, "highest_filled_state_shares": {"Si": 0.0, "O": 0.96, "Hf": 0.01, "Nb": 0.01, "Ti": 0.01}, "lowest_empty_state_shares": {"Si": 0.0, "O": 0.18, "Hf": 0.03, "Nb": 0.01, "Ti": 0.77}, "threshold_shift_V": 0.096, "largest_force_left_eV_per_angstrom": 0.117, "dopants": {"Nb": {"effective_coordination_number": 4.75, "oxygen_bond_angstrom": 1.938, "share_of_its_oxygens_on_Si": 0.18, "share_of_its_oxygens_on_Hf": 0.73}, "Ti": {"effective_coordination_number": 4.22, "oxygen_bond_angstrom": 1.873, "share_of_its_oxygens_on_Si": 0.35, "share_of_its_oxygens_on_Hf": 0.58}}, "Si_O_Si_bridges": 41, "oxygens_on_one_Si": 14, "O_O_bonds": 0}, "structure_from_the_learned_potentials": {"cell_angstrom": [10.5, 10.5, 29.0], "elements": "Si O Si Si Si O O Si O O Si O O O O O Si O Si O O O O Si O Si Si O O O O Si O O O Si Si Si O O O Si Si Si Si O Si O O O O O O Si O O Si O O O O O O O O O Si O O Si O O Hf Hf O O O O Hf O Hf O O O O O O O Hf O O O O Hf Hf O O O Hf Hf O O Hf Hf O O O Hf O O O O O O O Hf Hf O Hf O O O O O O O O Hf O Hf O Hf Hf O O Hf O Hf O Hf O Hf Hf O O Nb O Ti O O O Ti Ti O Ti O O O O O Ti Ti O Nb O O O O O", "tags": "0001010000011000011101010110001101000011101101101010110000110100111010112122212111221112112122221221222122112211222122111122111212112112212211111111111111111111111111111", "positions_angstrom": [[4.517, 4.554, 6.096], [3.075, 4.313, 6.789], [4.161, 9.939, 6.113], [6.673, 8.445, 11.974], [8.043, 7.101, 6.179], [4.148, 0.798, 10.163], [4.951, 3.144, 5.44], [3.866, 0.668, 8.594], [1.1, 3.578, 8.456], [8.564, 9.489, 8.545], [5.426, 1.963, 6.456], [9.674, 0.177, 10.825], [10.434, 1.606, 12.985], [9.339, 2.092, 8.184], [1.422, 2.11, 6.349], [8.844, 5.83, 5.582], [1.598, 0.598, 6.929], [3.707, 5.57, 11.123], [3.237, 1.34, 11.406], [7.267, 9.371, 10.769], [9.036, 8.365, 6.241], [1.43, 6.1, 14.804], [6.899, 2.22, 7.022], [1.897, 4.863, 15.733], [2.257, 0.732, 8.408], [5.33, 5.807, 11.057], [8.79, 9.474, 10.16], [7.51, 6.721, 7.676], [4.508, 1.939, 7.81], [8.569, 0.456, 6.287], [0.752, 8.643, 15.11], [0.233, 7.187, 14.633], [5.689, 4.797, 7.203], [3.37, 2.916, 11.738], [2.621, 10.382, 5.894], [6.006, 6.187, 7.975], [9.541, 4.578, 6.298], [8.461, 1.982, 6.803], [6.116, 4.619, 11.807], [5.792, 5.943, 9.52], [10.464, 7.202, 13.044], [9.264, 9.726, 7.077], [9.328, 7.211, 11.916], [1.7, 9.568, 14.152], [1.624, 3.633, 6.903], [1.686, 1.039, 11.093], [0.373, 0.528, 11.891], [5.227, 0.574, 5.642], [5.598, 7.31, 11.638], [0.638, 4.596, 6.039], [1.799, 3.4, 15.0], [5.017, 7.252, 7.254], [0.908, 9.75, 12.752], [5.36, 0.496, 13.206], [9.304, 4.631, 7.931], [4.519, 5.859, 5.105], [5.155, 7.275, 5.628], [0.322, 10.137, 7.122], [7.963, 7.725, 12.644], [3.822, 0.532, 12.685], [6.736, 7.377, 5.244], [5.151, 7.132, 15.11], [4.384, 8.617, 5.207], [4.37, 9.854, 7.753], [9.32, 6.919, 15.414], [9.814, 3.421, 10.393], [9.926, 4.328, 11.732], [8.979, 3.137, 5.781], [3.074, 8.712, 13.889], [10.008, 3.449, 8.816], [9.6, 8.146, 10.625], [8.918, 3.714, 12.858], [3.588, 2.957, 22.375], [1.654, 6.637, 19.802], [8.831, 1.546, 21.889], [3.59, 1.584, 23.849], [1.841, 4.074, 22.073], [3.683, 0.088, 19.645], [0.089, 2.96, 22.37], [5.339, 2.804, 18.304], [5.366, 1.337, 19.724], [8.984, 0.019, 18.263], [5.337, 1.546, 21.889], [3.586, 6.844, 23.82], [3.871, 5.04, 13.787], [5.466, 3.164, 14.831], [7.087, 0.18, 20.053], [1.843, 9.331, 22.061], [5.438, 6.761, 19.758], [3.534, 2.595, 20.125], [7.089, 4.405, 23.893], [0.201, 2.649, 20.251], [3.585, 4.402, 23.895], [0.092, 8.214, 22.341], [5.337, 5.552, 23.459], [8.837, 4.072, 22.078], [0.983, 4.513, 12.178], [3.594, 9.64, 23.879], [8.841, 0.29, 23.467], [6.853, 3.391, 13.225], [5.336, 4.072, 22.083], [0.091, 4.405, 23.888], [7.091, 8.211, 22.345], [3.498, 3.764, 18.225], [0.088, 6.844, 23.813], [5.334, 6.799, 21.867], [3.778, 9.169, 16.446], [8.773, 6.684, 19.636], [5.346, 9.329, 22.064], [1.841, 6.804, 21.863], [7.037, 2.7, 20.215], [9.238, 4.094, 15.398], [7.086, 1.586, 23.85], [0.093, 9.642, 23.879], [0.09, 1.586, 23.84], [8.874, 1.392, 19.804], [3.593, 8.212, 22.343], [7.086, 6.845, 23.821], [7.108, 3.956, 18.434], [3.515, 7.704, 20.125], [7.122, 5.517, 19.821], [7.169, 8.038, 20.211], [8.833, 6.801, 21.864], [7.095, 9.641, 23.884], [5.321, 0.354, 14.872], [2.105, 4.828, 19.223], [0.092, 0.117, 20.125], [1.84, 5.552, 23.452], [10.377, 5.506, 19.931], [7.086, 2.958, 22.376], [1.586, 10.348, 18.169], [7.182, 9.382, 18.552], [8.838, 5.552, 23.454], [4.685, 5.198, 18.95], [8.858, 8.12, 18.219], [5.344, 0.29, 23.468], [1.844, 1.548, 21.887], [0.116, 4.036, 18.56], [8.841, 9.329, 22.062], [1.844, 0.29, 23.465], [1.615, 2.531, 18.071], [1.831, 1.279, 19.722], [3.339, 9.043, 18.347], [5.886, 0.339, 17.763], [9.236, 5.731, 11.314], [8.211, 5.447, 15.882], [3.67, 2.158, 16.699], [2.846, 4.529, 12.318], [3.43, 4.957, 16.402], [8.911, 2.917, 18.52], [6.138, 1.664, 12.478], [0.002, 9.376, 18.727], [4.537, 8.818, 14.91], [7.926, 1.887, 14.349], [5.078, 5.289, 15.149], [2.079, 0.432, 14.934], [6.43, 5.199, 16.827], [8.78, 5.321, 17.861], [5.893, 9.425, 13.035], [7.136, 2.611, 16.767], [1.712, 1.827, 16.022], [9.552, 2.404, 14.395], [0.019, 8.035, 20.2], [5.563, 1.84, 16.301], [5.399, 8.234, 18.369], [0.855, 4.885, 16.948], [6.932, 5.221, 14.399], [1.642, 7.886, 18.252], [10.444, 1.707, 15.924]]}, "structure_after_r2SCAN": {"cell_angstrom": [10.5, 10.5, 29.0], "elements": "Si O Si Si Si O O Si O O Si O O O O O Si O Si O O O O Si O Si Si O O O O Si O O O Si Si Si O O O Si Si Si Si O Si O O O O O O Si O O Si O O O O O O O O O Si O O Si O O Hf Hf O O O O Hf O Hf O O O O O O O Hf O O O O Hf Hf O O O Hf Hf O O Hf Hf O O O Hf O O O O O O O Hf Hf O Hf O O O O O O O O Hf O Hf O Hf Hf O O Hf O Hf O Hf O Hf Hf O O Nb O Ti O O O Ti Ti O Ti O O O O O Ti Ti O Nb O O O O O", "tags": "0001010000011000011101010110001101000011101101101010110000110100111010112122212111221112112122221221222122112211222122111122111212112112212211111111111111111111111111111", "positions_angstrom": [[4.517, 4.554, 6.096], [3.075, 4.313, 6.789], [4.161, 9.939, 6.113], [6.628, 8.438, 11.975], [8.043, 7.101, 6.179], [4.118, 0.81, 10.172], [4.951, 3.144, 5.44], [3.866, 0.668, 8.594], [1.1, 3.578, 8.456], [8.564, 9.489, 8.545], [5.426, 1.963, 6.456], [9.624, 0.179, 10.814], [10.344, 1.588, 12.978], [9.339, 2.092, 8.184], [1.422, 2.11, 6.349], [8.844, 5.83, 5.582], [1.598, 0.598, 6.929], [3.661, 5.567, 11.115], [3.189, 1.339, 11.403], [7.227, 9.356, 10.769], [9.036, 8.365, 6.241], [1.336, 6.111, 14.84], [6.899, 2.22, 7.022], [1.767, 4.847, 15.733], [2.257, 0.732, 8.408], [5.284, 5.803, 11.046], [8.753, 9.468, 10.155], [7.51, 6.721, 7.676], [4.508, 1.939, 7.81], [8.569, 0.456, 6.287], [0.64, 8.65, 15.091], [0.138, 7.185, 14.626], [5.689, 4.797, 7.203], [3.336, 2.913, 11.759], [2.621, 10.382, 5.894], [6.006, 6.187, 7.975], [9.541, 4.578, 6.298], [8.461, 1.982, 6.803], [6.048, 4.602, 11.806], [5.778, 5.946, 9.524], [10.418, 7.183, 13.034], [9.264, 9.726, 7.077], [9.278, 7.204, 11.908], [1.603, 9.56, 14.135], [1.624, 3.633, 6.903], [1.632, 1.062, 11.097], [0.316, 0.53, 11.875], [5.227, 0.574, 5.642], [5.558, 7.293, 11.652], [0.638, 4.596, 6.039], [1.657, 3.394, 14.986], [5.017, 7.252, 7.254], [0.839, 9.742, 12.724], [5.283, 0.466, 13.21], [9.304, 4.631, 7.931], [4.519, 5.859, 5.105], [5.155, 7.275, 5.628], [0.322, 10.137, 7.122], [7.921, 7.728, 12.652], [3.746, 0.508, 12.685], [6.736, 7.377, 5.244], [5.064, 7.137, 15.166], [4.384, 8.617, 5.207], [4.37, 9.854, 7.753], [9.23, 6.882, 15.392], [9.787, 3.416, 10.393], [9.862, 4.322, 11.732], [8.979, 3.137, 5.781], [2.975, 8.691, 13.887], [10.008, 3.449, 8.816], [9.56, 8.142, 10.629], [8.831, 3.718, 12.855], [3.366, 2.91, 22.38], [1.451, 6.593, 19.806], [8.609, 1.499, 21.894], [3.368, 1.538, 23.854], [1.618, 4.028, 22.078], [3.479, 0.059, 19.636], [-0.133, 2.914, 22.375], [5.148, 2.803, 18.294], [5.154, 1.319, 19.716], [8.766, -0.009, 18.296], [5.114, 1.5, 21.894], [3.364, 6.798, 23.825], [3.774, 5.041, 13.792], [5.341, 3.141, 14.843], [6.861, 0.15, 20.078], [1.621, 9.285, 22.066], [5.222, 6.73, 19.766], [3.332, 2.56, 20.124], [6.866, 4.358, 23.898], [-0.005, 2.612, 20.252], [3.363, 4.356, 23.9], [-0.131, 8.168, 22.346], [5.114, 5.506, 23.464], [8.615, 4.025, 22.083], [0.913, 4.508, 12.195], [3.372, 9.594, 23.884], [8.619, 0.244, 23.472], [6.755, 3.387, 13.224], [5.114, 4.026, 22.088], [-0.132, 4.358, 23.893], [6.869, 8.165, 22.35], [3.292, 3.747, 18.229], [-0.135, 6.798, 23.818], [5.112, 6.753, 21.872], [3.598, 9.162, 16.453], [8.564, 6.652, 19.627], [5.123, 9.283, 22.069], [1.618, 6.758, 21.868], [6.828, 2.669, 20.213], [9.092, 4.077, 15.411], [6.863, 1.54, 23.855], [-0.13, 9.596, 23.884], [-0.132, 1.539, 23.845], [8.656, 1.363, 19.815], [3.37, 8.166, 22.348], [6.863, 6.798, 23.826], [6.932, 3.921, 18.421], [3.301, 7.682, 20.144], [6.909, 5.491, 19.791], [6.957, 8.003, 20.22], [8.61, 6.754, 21.868], [6.873, 9.595, 23.889], [5.211, 0.328, 14.877], [1.893, 4.772, 19.265], [-0.123, 0.083, 20.146], [1.618, 5.506, 23.456], [10.169, 5.48, 19.923], [6.864, 2.912, 22.381], [1.375, 10.285, 18.207], [6.955, 9.357, 18.577], [8.616, 5.506, 23.459], [4.446, 5.194, 18.95], [8.631, 8.087, 18.217], [5.121, 0.244, 23.473], [1.622, 1.502, 21.892], [-0.067, 4.0, 18.56], [8.618, 9.283, 22.067], [1.622, 0.244, 23.47], [1.426, 2.467, 18.074], [1.63, 1.239, 19.728], [3.131, 8.999, 18.349], [5.669, 0.316, 17.792], [9.17, 5.723, 11.313], [8.082, 5.44, 15.876], [3.487, 2.145, 16.7], [2.783, 4.532, 12.298], [3.298, 4.932, 16.396], [8.72, 2.887, 18.538], [6.062, 1.644, 12.499], [-0.217, 9.35, 18.751], [4.411, 8.803, 14.938], [7.83, 1.879, 14.354], [4.955, 5.282, 15.172], [1.965, 0.431, 14.912], [6.276, 5.16, 16.818], [8.615, 5.288, 17.854], [5.838, 9.413, 13.037], [6.978, 2.537, 16.788], [1.577, 1.823, 16.003], [9.451, 2.387, 14.38], [-0.186, 7.997, 20.195], [5.387, 1.825, 16.306], [5.186, 8.2, 18.385], [0.741, 4.831, 16.963], [6.804, 5.204, 14.403], [1.469, 7.812, 18.238], [10.303, 1.7, 15.925]]}, "run_times": ["melt and quench of 2 cells with the learned potential PET-MAD, 64 runs (169 atoms): 2,472 to 5,498 s each on 4 vCPUs (AMD EPYC, Intel Xeon).", "r²SCAN relaxation, 127 runs (169 atoms): 113 to 826 s each on 16 vCPUs (AMD EPYC, Intel Xeon).", "HSE06 single point, 4 runs (169 atoms): 507 to 950 s each on 16 vCPUs (AMD EPYC, Intel Xeon)."]}